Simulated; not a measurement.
{"formula": "Y4Zn2InAl", "space_group": "R-3m", "property": "orbital make-up of the electronic states", "method": {"name": "r²SCAN, with Löwdin's projections of the states", "program": "our DFT code", "known_error": "In our tests on 61 crystals, our DFT code and VASP agreed within 0.05 eV on a centre and 1 point on a share nine times in ten, but another choice of orbitals often changes a share by 10 to 60% of itself, and typically moves a centre by 0.1 eV, or by 0.3 for an early metal's d and 0.7 for a metal's p."}, "notes": ["Our DFT code projects the states on free atoms' orbitals, made orthogonal by Löwdin's method, and our own script averages over energy, so counts and shares are approximate.", "A shell's centre is the mean energy of the middle 80% of its filled states, over all its element's atoms, and its marks are the means around their 10% and 90% points. Its count includes its share of the bonds, so a formally empty shell has one too.", "In our tests against measurement (in arXiv:1505.05245 and arXiv:2007.11150), r²SCAN put the d states of Zn and Cd 1.6 to 3.2 eV too high.", "Energies are from the Fermi level, and states are counted down to −17 eV. A shell may have gaps between its marks, so its centre is a mean and needn't be a level. Weight in a distant band can pull a mark far out, and the centre too.", "Densities of states are of both spins, and are converged to about 5%, except beside narrow peaks and in dips. Those at the Fermi level are averaged over about 0.1 eV, so beside a steep edge they take in its tail.", "The rest of the states lies in shells that aren't named, such as most elements' outer s, or in no orbital, as between the atoms. Most metals' empty p shells aren't projected on, so their neighbours' counts and shares take in part of that weight.", "The d shell of Y is wide enough to take in part of the neighbours' states, so its weight in the filled states and at the Fermi level can be too high.", "These states are calculated without spin–orbit coupling, which would split In 5p."], "values": {"filled_shells": {"Y 4d": {"electrons_per_atom": 2.3, "centre_eV": -1.82, "lower_mark_eV": -4.9, "upper_mark_eV": -0.2}, "Zn 3d": {"electrons_per_atom": 9.9, "centre_eV": -7.24, "lower_mark_eV": -7.3, "upper_mark_eV": -7.2}, "In 5s": {"electrons_per_atom": 1.2, "centre_eV": -5.86, "lower_mark_eV": -7.2, "upper_mark_eV": -3.8}, "In 5p": {"electrons_per_atom": 2.7, "centre_eV": -1.87, "lower_mark_eV": -4.5, "upper_mark_eV": -0.7}, "Al 3p": {"electrons_per_atom": 2.6, "centre_eV": -1.82, "lower_mark_eV": -4.3, "upper_mark_eV": -0.7}}, "states_at_the_fermi_level_per_eV_per_atom": 0.56, "mean_states_per_eV_per_atom_in_ranges_from_the_fermi_level": {"−1.5 to 0 eV": 0.62, "−0.3 to 0 eV": 0.69, "0 to 0.3 eV": 0.48, "0 to 1.5 eV": 0.75}, "shares_at_the_fermi_level_percent": {"Y 4d": 83, "In 5p": 2, "Al 3p": 2, "Zn 3d": 1, "In 5s": 1, "the rest": 12}, "states_at_the_fermi_level_per_eV_per_atom_of_its_element": {"Y 4d": 0.92, "Zn 3d": 0.012, "In 5s": 0.022, "In 5p": 0.083, "Al 3p": 0.082}}, "structure": {"cell": {"a": 5.131, "c": 25.174}, "sites": [["Y", "6c", 0, 0, 0.1275], ["Y", "6c", 0, 0, 0.3776], ["Zn", "6c", 0, 0, 0.2492], ["In", "3a", 0, 0, 0], ["Al", "3b", 0, 0, 0.5]], "relaxed_in": "r²SCAN", "starting_structure": "a calculated one from the Alexandria database"}, "ground_state": {"method": "r²SCAN", "program": "our DFT code", "energy_above_hull_meV_per_atom": 20, "magnetic_order": "none"}, "notes_on_the_results": {"notes": ["Within 1.5 eV of the Fermi level the density of states, per eV and atom and averaged over about 0.1 eV, is highest (1.55) at +1.30 eV. Within 1.5 eV of the Fermi level it is lowest (0.35) at +0.70 eV."]}, "run_times": {"this_property": ["Our DFT code, r²SCAN single point with density of states (8 atoms, 8×8×8 k-mesh, 15×15×15 k-mesh for the density of states): 23 s on 16 vCPUs (AMD EPYC)."]}}